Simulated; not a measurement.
{"formula": "Cs2SnI6", "space_group": "Fm-3m", "property": "relaxed structure and ground state", "method": {"name": "vdW-DF2", "program": "VASP 6.6.1", "in_general": "The crystal is relaxed with density functional theory in VASP, a plane-wave PAW code, using vdW-DF2, a nonlocal van der Waals functional, with spin. DFT starts from a learned potential's guess (PET-MAD or PET-OMat) where that lies near the starting structure, and from the starting structure too where the guess goes far. A few collinear magnetic orders are tried wherever a moment survives, and the relaxation keeps the starting symmetry unless such an order lowers it. All this is at 0 K, for perfectly ordered crystals, without zero-point energy, spin–orbit coupling or a Hubbard U. VASP gives the energies, forces and stresses, and our own optimiser moves the atoms and the cell, with the stress corrected for the finite cutoff."}, "values": {"volume_Å3_per_atom": 48.79, "density_g_per_cm3": 4.33, "formation_energy_eV_per_atom": -0.957, "band_gap_eV": 0.0, "magnetic_order": "none"}, "structure": {"cell": {"a": 12.065}, "sites": [["Cs", "8c", 0.25, 0.25, 0.25], ["Sn", "4a", 0, 0, 0], ["I", "24e", 0.2494, 0, 0]], "relaxed_in": "vdW-DF2", "starting_structure": "a measured one from the Crystallography Open Database", "before_relaxation": {"space_group": "Fm-3m", "cell": {"a": 11.628}, "sites": [["Cs", "8c", 0.25, 0.25, 0.25], ["Sn", "4a", 0, 0, 0], ["I", "24e", 0.2454, 0, 0]]}}, "measured": ["Measured at an unlisted temperature: a = 11.628 Å (Stoumpos et al., Inorganic Chemistry, 2013; COD 4335642). The relaxed volume is 11.7% larger. In the measured cell, the relaxed fractional coordinates put every atom within 0.05 Å of its measured place."], "notes_on_the_results": {"notes": ["Relaxed Cs₂SnI₆: space group Fm-3m, 9 atoms in the primitive cell, 48.79 Å³ per atom, 4.33 g/cm³", "Neighbours: Cs has 12 I at 4.27 Å [CsI₁₂ cuboctahedron]. Sn has 6 I at 3.01 Å [SnI₆ octahedron]. I has 1 Sn at 3.01 Å and 4 Cs at 4.27 Å.", "Formation energy: −0.957 eV per atom, from bcc Cs (space group Im-3m), grey Sn (space group Fd-3m) and solid I₂ (space group Cmce).", "Magnetism: no moments survive from a start with parallel spins.", "Band gap (vdW-DF2): none, as the valence and conduction bands overlap, by at least 0.03 eV. The density of states at the Fermi level, averaged over about 0.1 eV, is 0.20 per eV per atom."]}, "run_times": {"this_calculation": ["VASP, vdW-DF2 single point (9 atoms, 16 k-points, spin-polarised, light settings): 66 s on 16 vCPUs (AMD EPYC).", "The learned potential PET-OMat, finite-difference Hessian to precondition DFT's relaxation, 2 runs (9 atoms): 10 to 12 s each on 4 vCPUs (Intel Xeon).", "VASP, vdW-DF2 relaxation, 2 runs (9 atoms): 2.8 min (5×5×5 k-mesh, 3 steps) and 3.8 min (4×4×4 k-mesh, 4 steps) on 16 vCPUs (Intel Xeon).", "VASP, vdW-DF2 single point with band energies (9 atoms, 5×5×5 k-mesh, bands at 97 k-points): 3.9 min on 16 vCPUs (AMD EPYC).", "Together these used 3.1 vCPU-hours."]}}